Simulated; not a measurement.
{"formula": "KPuSiSe4", "space_group": "P-1", "property": "magnetic ground state among collinear orders", "method": {"name": "r²SCAN+rVV10", "program": "dft", "known_error": "On compounds of Ce, Yb and the actinides in our tests, it told rightly whether a magnet has a net moment or is an antiferromagnet in 29 of 41, and gave moments to 30 of 43 that have no magnetic order."}, "notes": ["The moments are spins alone, and a site's is that within a sphere whose radius is about 0.4 of its atom's shortest bond.", "A label such as Se3 counts that element's sites, in the structure's order.", "The values with spin–orbit coupling rest on a further run, with no atom moved and the spins started along c. All the others leave it out. A small change in an actinide's spin doesn't show that the coupling matters little.", "A partly filled 5f shell has several states in r²SCAN, and a calculation can end in one that is up to 0.1 eV per atom above the lowest, with another gap and another ranking of the magnetic orders. An order of the 5f electrons can distort a crystal far more here than it really does: in our tests it strained a cubic one by 3.5%.", "The moments on plutonium are the spins alone, without the orbital moment, which opposes the spin and is usually as large or larger. The real moments on plutonium, and their order, may be quite different, or they may vanish. With five 5f electrons plutonium's real moment is about 1 μB at most, and with six it is zero, so a larger spin here doesn't mean a larger real moment.", "r²SCAN puts the filled 5f levels of plutonium too high and the empty ones too low, so the real gap may be much wider than r²SCAN's.", "With spin–orbit coupling a gap in r²SCAN+rVV10 is usually too narrow, so it needn't be nearer the real one than the gap without."], "caution": "Some of these results are doubtful; see the notes after them.", "structure": {"cell": {"a": 6.753, "b": 6.926, "c": 8.836, "alpha": 89.48, "beta": 72.14, "gamma": 84.95}, "sites": [["K", "2i", 0.2411, 0.2508, 0.0614], ["Pu", "2i", 0.2659, 0.2902, 0.5524], ["Si", "2i", 0.2813, 0.7504, 0.3167], ["Se", "2i", 0.0784, 0.7696, 0.157], ["Se", "2i", 0.0883, 0.7286, 0.5767], ["Se", "2i", 0.4823, 0.514, 0.7387], ["Se", "2i", 0.4903, 0.9956, 0.2878]], "relaxed_in": "r²SCAN+rVV10", "starting_structure": "a calculated one from the Alexandria database"}, "values": {"magnetic_order": "ferromagnetic", "kind_of_order_is_decided_in_this_method": false, "net_moment_μB_per_formula_unit": 5.0, "magnetisation_T": 0.3, "site_moments_μB": {"Pu": 4.85, "Se3": -0.03}, "with_spin_orbit": {"sizes_of_spin_moments_μB": {"Pu": 4.67}, "net_spin_moment_μB_per_formula_unit": 4.85}, "without_it_on_the_same_k_points": {"sizes_of_spin_moments_μB": {"Pu": 4.85}, "net_spin_moment_μB_per_formula_unit": 5.0}, "list_of_orders_from_another_structure_or_filling": [{"order": "spins opposed in half of the Pu–Pu pairs at 4.55 Å, half at 5.24 Å, none at 6.74 Å, all at 6.82 Å and half at 8.32 Å", "energy_meV_per_magnetic_atom": -40}, {"order": "spins opposed in half of the Pu–Pu pairs at 4.55 Å, half at 5.24 Å, all at 6.74 Å, all at 6.82 Å and half at 8.32 Å", "energy_meV_per_magnetic_atom": -32}, {"order": "parallel spins", "energy_meV_per_magnetic_atom": 0}, {"order": "spins opposed in none of the Pu–Pu pairs at 4.55 Å, none at 5.24 Å, none at 6.74 Å, none at 6.82 Å and all at 8.32 Å", "energy_meV_per_magnetic_atom": 0.1}]}, "ground_state": {"method": "r²SCAN+rVV10", "program": "dft", "energy_above_hull_meV_per_atom": 0}, "notes_on_the_results": {"notes": ["By their coarse meshes of k-points, the list's energies can be several meV off.", "The crystal's relaxation began in space group P2_1/m with 14 atoms in the primitive cell, and didn't keep that symmetry.", "The magnetic order is undecided, since an order that lay near or below parallel spins in rougher runs has no final run on this structure. The values are for the lowest that has one.", "This is the lowest state found from ten collinear starts. The list's distances and energies, per Pu, are from rougher runs with fewer k-points, on the structure to which parallel spins first relaxed. With the two compared states relaxed and with the full k-points, the best other state lies 5.5 meV per Pu higher. The list leaves out further states, from +1.1 up.", "Parallel spins gain 102 meV per Pu by a distortion that changes the crystal's symmetry, to which an opposed order led. Much of that gain may come from another filling of the f orbitals, and not from the atoms' moves.", "Another order, which lay 32 meV per Pu below parallel spins in the rougher runs, has no final run on this state's structure. So their lead may be smaller.", "The list is from before parallel spins gained 102 meV per Pu, so its differences hold much of that gain, and aren't couplings of the spins."]}}